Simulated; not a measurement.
{"formula": "Ni2InSn", "space_group": "Pmmn", "property": "Bader charges", "method": {"name": "r²SCAN, with Bader's analysis of the density", "program": "our DFT code", "known_error": "In our tests on over 100 crystals, our DFT code's and VASP's mean charges of an element differed by 0.01 e in the median, and by about 0.3 e at most, in perchlorates, where our DFT code's match a calculation with all the electrons."}, "notes": ["A Bader charge is not an oxidation state: in a salt it's usually smaller, and in an alloy it also counts how the atoms share the space.", "Our own script averages the atoms' charges, and gives any maximum of the density on a bond between two like atoms of a non-metal or metalloid to those atoms.", "Electrons between the atoms, as in an electride, count as an atom's unless the density has a maximum there.", "The values leave out spin–orbit coupling."], "values": {"mean_charges_e": {"Ni": -0.44, "In": 0.44, "Sn": 0.43}, "mean_basin_volumes_Å3": {"Ni": 14.6, "In": 19.4, "Sn": 19.9}}, "structure": {"origin_choice": 2, "cell": {"a": 3.985, "b": 5.045, "c": 6.825}, "sites": [["Ni", "4e", 0.25, 0.5015, 0.2412], ["In", "2a", 0.25, 0.25, 0.5813], ["Sn", "2b", 0.25, 0.75, 0.91]], "relaxed_in": "r²SCAN", "starting_structure": "a calculated one from the Alexandria database"}, "ground_state": {"method": "r²SCAN", "program": "our DFT code", "energy_above_hull_meV_per_atom": 107, "magnetic_order": "none"}, "notes_on_the_results": {"notes": ["The remaining notes are on the crystal's structure and ground state.", "The crystal's relaxation began in space group P2_1/m with 8 atoms in the primitive cell, and ended within 0.03 Å of the higher symmetry of space group Pmmn.", "The crystal lies 107 meV per atom above another structure of this formula, one from our own calculations in space group Pmm2."]}, "run_times": {"this_property": ["Our DFT code, r²SCAN single point with Bader charges (8 atoms, 630 k-points): 33 s on 16 vCPUs (Intel Xeon)."]}}